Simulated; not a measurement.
{"formula": "Y3ScSi2", "space_group": "Immm", "property": "plasma frequency and Fermi velocity", "method": {"name": "r²SCAN", "program": "The DFT code and BoltzTraP2 26.3.1", "known_error": "In our tests on 28 metals, its plasma frequencies missed the measured ones by 13% in the median and were mostly too high, most of all in the magnets Fe and FeSn, at 1.7 and 2.6 times the measured."}, "notes": ["BoltzTraP2 interpolated the bands from 278 irreducible k-points. The sums over the Fermi surface are at 300 K, without spin–orbit coupling. The plasma frequency is Drude's, unscreened. All electrons are taken to have one mean free path λ, which isn't calculated. Correlations that make electrons heavier are left out.", "These are the figures of the magnetic order that is given, and can change much with that order."], "caution": "The crystal's structure or ground state is in some doubt; see the notes after the results.", "structure": {"cell": {"a": 4.258, "b": 4.35, "c": 15.688}, "sites": [["Y", "2a", 0, 0, 0], ["Y", "4j", 0.5, 0, 0.1796], ["Sc", "2c", 0.5, 0.5, 0], ["Si", "4j", 0.5, 0, 0.3697]], "relaxed_in": "r²SCAN", "starting_structure": "a calculated one from the Alexandria database"}, "values": {"plasma_frequency_eV": 2.38, "rms_fermi_velocity_1e5_m_per_s": 3.05, "resistivity_times_mean_free_path_1e-16_ohm_m2": 27.6, "lowest_plasma_frequency_eV": 1.68, "highest_plasma_frequency_eV": 2.72, "resistivity_times_mean_free_path_along_best_axis_1e-16_ohm_m2": 21.8, "resistivity_times_mean_free_path_along_worst_axis_1e-16_ohm_m2": 52.2, "spin_polarisation_of_current_percent": 38}, "ground_state": {"method": "r²SCAN", "program": "dft", "energy_above_hull_meV_per_atom": 55, "magnetic_order": "ferromagnetic"}, "notes_on_the_results": {"notes": ["The plasma frequency is 2.72 eV along a, 2.60 along b and 1.68 along c, with a root mean square of 2.38.", "The resistivity times λ is 21.8 × 10⁻¹⁶ Ω m² along a, 22.8 along b and 52.2 along c, with a harmonic mean of 27.6.", "The mean plasma frequency is 1.98 eV for the majority spin and 1.33 eV for the minority spin, which add in squares. In these sums the two spins have 0.39 and 0.17 states per eV and atom, with root-mean-square velocities of 3.04 and 3.05 × 10⁵ m/s. With one relaxation time, the current's spin polarisation is 38%, in favour of the majority spin.", "The remaining notes are on the crystal's structure and ground state.", "DFT often gives a metal weak moments that the real one lacks, so this one's may not be real."]}, "run_times": {"this_property": ["r²SCAN single point with band energies, 3 runs (6 atoms, 576 k-points, spin-polarised): from 11 s (bands at 98 k-points) to 18 s (bands at 320 k-points) on 16 vCPUs (AMD EPYC), summing to 43 s.", "BoltzTraP2, band interpolation and Boltzmann transport, 2 runs (6 atoms, 10 bands): 6 s (98 irreducible k-points) and 6 s (278 irreducible k-points) on 4 vCPUs (AMD EPYC).", "Together these used 12 vCPU-minutes."]}}